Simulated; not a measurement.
{"formula": "Ca10Ge6F", "space_group": "I-42m", "property": "Bader charges", "method": {"name": "r²SCAN, with Bader's analysis of the density", "program": "our DFT code", "known_error": "In our tests on over 100 crystals, our DFT code's and VASP's mean charges of an element differed by 0.01 e in the median, and by about 0.3 e at most, in perchlorates, where our DFT code's match a calculation with all the electrons."}, "notes": ["Sites are numbered by element in the order of the structure's list, and are given only where an element's atoms differ by 0.05 e or more.", "A Bader charge is not an oxidation state: in a salt it's usually smaller, and in an alloy it also counts how the atoms share the space.", "Our own script averages the atoms' charges, and gives any maximum of the density on a bond between two like atoms of a non-metal or metalloid to those atoms.", "Electrons between the atoms, as in an electride, count as an atom's unless the density has a maximum there."], "caution": "The crystal's structure or ground state is in some doubt; see the notes after the results.", "structure": {"cell": {"a": 7.721, "c": 14.531}, "sites": [["Ca", "4d", 0, 0.5, 0.25], ["Ca", "8i", 0.1665, 0.1665, 0.1017], ["Ca", "8i", 0.1791, 0.1791, 0.3896], ["Ge", "4c", 0, 0.5, 0], ["Ge", "8i", 0.1172, 0.1172, 0.7466], ["F", "2a", 0, 0, 0]], "relaxed_in": "r²SCAN", "starting_structure": "a calculated one from the Materials Project"}, "values": {"mean_charges_e": {"Ca": 1.35, "Ge": -2.09, "F": -0.92}, "charges_of_unlike_sites_e": {"Ca1": 1.31, "Ca2": 1.39, "Ca3": 1.32, "Ge1": -2.53, "Ge2": -1.87}, "mean_basin_volumes_Å3": {"Ca": 15.8, "Ge": 43.4, "F": 15.0}}, "ground_state": {"method": "r²SCAN", "program": "our DFT code", "energy_above_hull_meV_per_atom": 3, "magnetic_order": "ferromagnetic", "kind_of_order_is_decided_in_this_method": false}, "notes_on_the_results": {"notes": ["The remaining notes are on the crystal's structure and ground state.", "The magnetic order is undecided, since no order with opposed spins was tried. DFT often gives a metal weak moments that the real one lacks, so this one's may not be real."]}, "run_times": {"this_property": ["Our DFT code, r²SCAN single point with Bader charges (17 atoms, 200 k-points, spin-polarised): 62 s on 16 vCPUs (AMD EPYC)."]}}